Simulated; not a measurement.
{"film": "amorphous Al₃O₃N", "gas": "He", "method": "Plane-wave PAW DFT in VASP 6.6.1, at Γ, in fixed periodic cells with one neutral molecule or atom of the gas. The learned potential PET-MAD-S 1.6, with D3, proposed the sites and paths, and chose the optimiser's steps. Any structure here was then relaxed on r²SCAN+rVV10's own forces, with a cutoff of 400 eV and VASP's standard PAW datasets for most non-metals. Those settings also gave the vibrations, and leave multiple bonds such as N₂'s about 1% too long. Energies are single points at those structures, with more accurate datasets and a cutoff of 600 eV, in r²SCAN+rVV10, rev-vdW-DF2, PBE0-D3(BJ) and r²SCAN. The last lacks long-range dispersion, and any of them may prefer another site or path than the first's. Spin is assumed to be absent. Energies have no zero-point or thermal term, unless they say so.", "cells": "The film is modelled by 6 periodic cells, with no surface, which were chosen from 12 for a low energy and a wide gap. First the learned potential PET-MAD-S 1.6 quenched them from the melt at a median of about 60 K/ps, with springs to keep hot anions from pairing. r²SCAN, in an earlier build of our DFT code, then aged each by keeping whichever of over 100 local disturbances lowered it, and r²SCAN+rVV10 relaxed it to zero stress. This case tried 5 of them, with their atoms relaxed again in VASP.", "check_against_measurements": "This case has no verdict of its own. r²SCAN+rVV10's medians, with zero-point energy, were compared with measurements by marks that were set beforehand. For He, Ne, H₂, O₂, Ar and N₂ in plain, melt-quenched amorphous SiO₂ they're 0.07 eV from silica glass's heats of solution on average, and five bind too strongly. That passes the mark of 0.1 eV, but is 64% of their mean size, so it shows little more than that they're small. SiO₂ of ordinary density that was built by bond switching does the same.", "known_errors": "These are in r²SCAN+rVV10, with percentages of the values' mean size. A case's cells scatter by 0.12 eV (33%) on average, as a standard deviation, so a median of five is itself rough. In cells of 22 films, nearly all of light elements, eight k-points, relaxing at the final settings, or single points in a second code (our DFT code) each moved the value by at most 0.006 eV (under 2%) on average, as did eight copies of the cell with one molecule, in the learned potential. A harder search from another seed found a site more than 0.05 eV lower in 1 of 30 cells, by 0.38 eV (57% of that one).", "film_alone": {"atoms_in_a_cell": {"Al": 48, "N": 16, "O": 48}, "density_g_per_cm3": 3.17, "median_gap_at_Γ_eV": {"r²SCAN+rVV10": 3.64, "rev-vdW-DF2": 3.13, "PBE0-D3(BJ)": 5.35, "r²SCAN": 3.71}}, "definitions": "A cell's energy of solution is that of moving one molecule or atom from the vacuum to the lowest site found in that cell, and is negative where it binds. The gas has to stay whole, with no new covalent bond, though it may bind to a metal's ion, and H₂O, NH₃, HF and H₂ to any cation. The potential relaxed it from dozens of starts in each cell, and r²SCAN+rVV10 from the lowest few of those. A real film also has rare sites that cells so small lack, which could hold the first of a gas more tightly. The gas's vibrations are harmonic, with the film held. One whose force constant is negative or under 0.05 eV/Å² is listed as soft, and is raised to that wherever it's used. The film's strain energy is that of its atoms as they stand, with the gas taken away, minus the relaxed film's. Two of the film's atoms count as bonded up to 0.33 Å beyond their covalent radii's sum, but not a metal to a metal, Si or Ge, nor two cations that only share an edge. A bond is listed as broken or made only if their distance also changes by more than 0.5 Å.", "cells_with_a_value": 5, "median_energy_of_solution_eV": {"r²SCAN+rVV10": 0.34, "rev-vdW-DF2": 0.4, "PBE0-D3(BJ)": 0.32, "r²SCAN": 0.39}, "methods_with_dispersion_agree": {"on_the_sign": true, "spread_eV": 0.08, "as_a_percent_of_r²SCAN+rVV10's": 24}, "r²SCAN+rVV10's_median_with_the_gas's_zero-point_energy_eV": 0.39, "by_cell": {"cell 1": {"energy_above_the_free_gas_eV": {"r²SCAN+rVV10": 0.34, "rev-vdW-DF2": 0.4, "PBE0-D3(BJ)": 0.32, "r²SCAN": 0.39}, "r²SCAN+rVV10": {"zero-point_energy_above_the_free_gas's_eV": 0.06, "gas's_wavenumbers_per_cm": [180, 240, 500], "nearest_contacts_Å": "He···O 2.32, He···Al 2.32, He···O 2.44, He···O 2.50, He···O 2.57, He···Al 2.63", "gas's_Bader_charge": -0.04, "from_its_centre_to_the_untouched_film's_nearest_atom_Å": 2.24, "film's_largest_move_Å": "O 0.10", "film's_strain_energy_eV": 0.03, "film's_bonds_changed": "none", "film's_atoms_within_4_Å_of_that_centre": "O -0.76 -1.19 1.84; Al 0.85 0.82 -2.00; O -0.94 0.97 -2.02; O 0.71 2.27 -0.79; O 0.68 -1.11 -2.21; Al 1.03 -1.68 1.75; N 2.14 -0.11 1.67; Al -1.07 2.43 -1.02; O -0.30 1.38 2.49; O 2.52 0.36 -1.43; O 0.78 -3.00 0.58; O -2.16 -2.31 -0.44; Al -2.37 -1.76 1.25; Al 3.15 0.59 0.23; Al -1.68 0.16 2.85; Al 1.35 0.93 2.89; Al -0.74 -3.35 -0.27; N -1.81 2.88 0.64; O -3.07 -0.20 1.67; Al -2.32 0.17 -2.67; Al -0.49 3.03 1.90; Al 2.35 -1.85 -2.29; Al -0.33 -2.27 -3.12; Al 2.00 3.36 -0.23"}}, "cell 2": {"energy_above_the_free_gas_eV": {"r²SCAN+rVV10": 0.47, "rev-vdW-DF2": 0.51, "PBE0-D3(BJ)": 0.45, "r²SCAN": 0.53}, "r²SCAN+rVV10": {"zero-point_energy_above_the_free_gas's_eV": 0.07, "gas's_wavenumbers_per_cm": [240, 310, 510], "nearest_contacts_Å": "He···O 2.33, He···O 2.39, He···N 2.43, He···O 2.48, He···O 2.49, He···Al 2.57", "gas's_Bader_charge": -0.04, "from_its_centre_to_the_untouched_film's_nearest_atom_Å": 2.26, "film's_largest_move_Å": "O 0.11", "film's_strain_energy_eV": 0.04, "film's_bonds_changed": "none", "film's_atoms_within_4_Å_of_that_centre": "O -2.08 -0.94 0.45; O 0.38 -1.58 1.75; N 0.84 0.70 -2.17; O 1.99 1.47 0.09; O -0.49 1.76 1.69; Al -0.66 1.67 -1.84; Al -1.27 -1.21 2.03; Al 0.79 2.56 0.77; Al 1.89 -0.76 -1.97; O -2.12 0.66 -1.98; Al 1.89 -2.06 1.11; N 1.80 -2.31 -0.85; N -0.53 2.98 -0.54; Al -1.78 2.57 0.85; O 1.79 1.09 2.56; Al 3.01 0.79 1.32; Al -2.31 -2.44 -0.49; Al 2.37 1.75 -1.69; Al -3.40 0.05 -0.79; O -1.38 0.09 3.25; Al 0.06 1.24 3.32; O -1.14 -2.93 -1.86; Al 0.43 -3.56 -1.13; O 3.42 0.26 -1.80; N 3.49 -1.03 1.38; N -3.41 1.92 0.33"}}, "cell 3": {"energy_above_the_free_gas_eV": {"r²SCAN+rVV10": 0.33, "rev-vdW-DF2": 0.38, "PBE0-D3(BJ)": 0.32, "r²SCAN": 0.39}, "r²SCAN+rVV10": {"zero-point_energy_above_the_free_gas's_eV": 0.06, "gas's_wavenumbers_per_cm": [160, 330, 480], "nearest_contacts_Å": "He···O 2.35, He···O 2.38, He···Al 2.54, He···O 2.59, He···O 2.63, He···N 2.67", "gas's_Bader_charge": -0.04, "from_its_centre_to_the_untouched_film's_nearest_atom_Å": 2.26, "film's_largest_move_Å": "O 0.10", "film's_strain_energy_eV": 0.03, "film's_bonds_changed": "none", "film's_atoms_within_4_Å_of_that_centre": "O 1.18 -1.19 -1.65; O -0.87 0.13 2.21; Al -1.20 1.69 1.47; O 0.33 2.39 0.94; O -1.85 -0.69 -1.74; N 2.49 0.45 0.86; Al 2.51 -0.33 -0.85; Al -0.47 -1.69 -2.09; N -2.55 0.93 0.45; Al -2.06 1.06 -1.49; O -0.67 2.22 -1.59; O 1.10 -1.75 1.93; Al -2.45 -0.53 1.61; Al 1.86 1.92 1.71; Al 0.12 -0.96 3.13; O -2.26 -2.26 1.16; Al -0.12 3.38 -0.44; Al 2.86 -1.26 1.67; O 2.64 0.75 -2.27; Al 1.58 -0.58 -3.35; N -1.02 -3.36 -1.44; O 1.82 -3.40 0.00; Al -2.65 -2.96 -0.43"}}, "cell 4": {"energy_above_the_free_gas_eV": {"r²SCAN+rVV10": 0.34, "rev-vdW-DF2": 0.41, "PBE0-D3(BJ)": 0.33, "r²SCAN": 0.4}, "r²SCAN+rVV10": {"zero-point_energy_above_the_free_gas's_eV": 0.06, "gas's_wavenumbers_per_cm": [200, 360, 440], "nearest_contacts_Å": "He···Al 2.20, He···O 2.33, He···O 2.45, He···O 2.46, He···O 2.54, He···O 2.68", "gas's_Bader_charge": -0.04, "from_its_centre_to_the_untouched_film's_nearest_atom_Å": 2.18, "film's_largest_move_Å": "O 0.10", "film's_strain_energy_eV": 0.03, "film's_bonds_changed": "none", "film's_atoms_within_4_Å_of_that_centre": "Al -0.07 2.16 0.37; O -0.96 -1.76 -1.17; O 1.79 -0.72 1.51; O -1.74 1.74 -0.02; O 1.85 1.72 0.26; O -0.77 -1.80 1.83; O 0.10 2.35 -1.48; O 1.58 -0.49 -2.25; Al 2.81 0.09 0.23; Al -0.94 -2.75 0.38; Al 0.38 -1.81 -2.32; N 0.00 1.72 2.44; Al 1.34 0.53 2.69; Al -3.05 0.73 0.55; Al -2.52 -1.00 -1.75; Al 1.24 -2.44 1.87; Al -1.13 1.97 -2.71; O -2.35 0.55 -2.63; O 0.68 -3.49 0.44; N -3.53 -0.83 -0.23; Al 1.78 1.06 -3.07; O -2.95 0.54 2.24; Al -1.66 1.18 3.20; N 3.54 -1.33 -0.74; O 0.07 1.04 -3.82; O 1.56 -3.07 -2.01"}}, "cell 5": {"energy_above_the_free_gas_eV": {"r²SCAN+rVV10": 0.1, "rev-vdW-DF2": 0.14, "PBE0-D3(BJ)": 0.09, "r²SCAN": 0.15}, "r²SCAN+rVV10": {"zero-point_energy_above_the_free_gas's_eV": 0.04, "gas's_wavenumbers_per_cm": [160, 220, 340], "nearest_contacts_Å": "He···O 2.57, He···O 2.58, He···O 2.66, He···O 2.71, He···Al 2.73, He···O 2.74", "gas's_Bader_charge": -0.02, "from_its_centre_to_the_untouched_film's_nearest_atom_Å": 2.54, "film's_largest_move_Å": "O 0.05", "film's_strain_energy_eV": 0.01, "film's_bonds_changed": "none", "film's_atoms_within_4_Å_of_that_centre": "O 0.90 -2.38 -0.37; O -2.26 1.19 0.34; O 2.25 0.06 -1.42; O -0.50 1.57 -2.15; Al -1.34 2.27 -0.73; O 1.32 1.37 1.97; O -0.39 -1.69 2.19; Al 2.44 -1.44 -0.47; Al 0.95 -2.46 1.43; O -2.70 -1.51 0.34; O -0.24 3.11 0.30; Al -3.10 -0.03 -0.64; Al -2.11 -1.33 1.96; N 2.51 -1.46 1.44; Al 2.34 0.11 2.54; Al 1.00 2.97 1.53; N -1.95 0.24 3.02; Al 3.16 1.57 -1.13; Al -0.44 -0.63 3.65; Al 0.92 2.26 -2.87; Al -2.81 1.61 2.02; O 2.03 2.85 -1.56; N -3.02 0.97 -2.26; N -2.05 -1.79 -2.87"}}}, "run_times": ["r²SCAN+rVV10 relaxation and vibrations of the free gas, in VASP (1 atoms): 45 s on 16 vCPUs (AMD EPYC).", "single points in r²SCAN+rVV10, then rev-vdW-DF2, then r²SCAN, then PBE0-D3(BJ), in VASP, 16 runs (1 to 113 atoms): 185 to 1,632 s each on 16 vCPUs (AMD EPYC, Intel Xeon).", "r²SCAN+rVV10 relaxation of the film alone, in VASP, 8 runs (112 atoms): 139 to 364 s each on 16 vCPUs (AMD EPYC, Intel Xeon).", "the search for sites and paths with the learned potential PET-MAD-S 1.6, 5 runs (113 atoms): 1,162 to 2,990 s each on 16 vCPUs (AMD EPYC, Intel Xeon).", "r²SCAN+rVV10 relaxation of the gas at a site, in VASP, 18 runs (113 atoms): 98 to 183 s each on 16 vCPUs (AMD EPYC, Intel Xeon).", "r²SCAN+rVV10 search for the saddle at a top, in VASP, 27 runs (113 atoms): 190 to 663 s each on 16 vCPUs (AMD EPYC, Intel Xeon).", "r²SCAN+rVV10 relaxations from both sides of the highest top, in VASP, 5 runs (113 atoms): 681 to 1,499 s each on 16 vCPUs (AMD EPYC, Intel Xeon).", "single points in r²SCAN+rVV10, in VASP, 10 runs (112 atoms): 165 to 292 s each on 16 vCPUs (AMD EPYC, Intel Xeon).", "r²SCAN+rVV10 vibrations of the gas in the held film, in VASP, 10 runs (113 atoms): 215 to 413 s each on 16 vCPUs (AMD EPYC, Intel Xeon)."]}